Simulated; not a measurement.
{"formula": "C10H16N2O3S4", "space_group": "C2/c", "property": "relaxed structure and formation energy", "method": {"name": "r²SCAN+rVV10", "program": "dft", "known_error": "On molecular and organic crystals with hydrogen in our tests, none with a Hubbard U, it put 14 formation energies 0.1 eV per atom below their measured enthalpies, and made volumes 5% too small, on average. Its competing phases and elements may have used any of our builds. Put on one zero, their energies agreed within 0.13 meV per atom in nine of ten, but about one magnetic run in fifty ended in another state."}, "notes": ["The hull is built from a list of measured and predicted phases of these elements, in the same method. Most of those were relaxed by a learned potential and then loosely by DFT, which in a few left the potential's cell as it was.", "The formation energy leaves out zero-point energy, which matters with so much hydrogen.", "The cohesive energy is relative to free atoms, and not to free molecules.", "An organic compound can lie far above the hull and still keep, since its bonds change only over high barriers.", "The groups are judged by their atoms' distances, and leave out bonds to metals.", "A label such as C1 counts that element's sites, in the structure's order.", "The formation energy is relative to graphite, H₂ molecules, O₂ molecules, N₂ molecules and orthorhombic S₈.", "Our list of phases has no other structure of this formula, so none was compared.", "In a crystal of molecules, the gap in r²SCAN+rVV10 was typically 35 to 45% narrower than by G₀W₀ in our tests."], "structure": {"cell": {"a": 24.985, "b": 3.951, "c": 14.796, "beta": 104.6}, "sites": [["C", "8f", 0.0712, 0.0185, 0], ["C", "8f", 0.1101, 0.1318, 0.0875], ["C", "8f", 0.1251, 0.3799, 0.2364], ["C", "8f", 0.1658, 0.0953, 0.1157], ["C", "8f", 0.2042, 0.0492, 0.5635], ["H", "8f", 0.0181, 0.2194, 0.1769], ["H", "8f", 0.0323, 0.1779, 0.7738], ["H", "8f", 0.0423, 0.1665, 0.5155], ["H", "8f", 0.0467, 0.229, 0.9632], ["H", "8f", 0.0935, 0.0999, 0.4539], ["H", "8f", 0.184, 0.0611, 0.489], ["H", "8f", 0.2175, 0.3047, 0.5874], ["H", "8f", 0.2416, 0.105, 0.073], ["O", "4e", 0, 0.9723, 0.25], ["O", "8f", 0.0344, 0.3741, 0.1365], ["N", "8f", 0.0891, 0.2892, 0.1555], ["S", "8f", 0.1114, 0.4255, 0.8284], ["S", "8f", 0.1898, 0.2517, 0.2289]], "relaxed_in": "r²SCAN+rVV10", "before_relaxation": {"source": "a measured one from the Crystallography Open Database", "space_group": "C2/c", "cell": {"a": 25.564, "b": 4.141, "c": 15, "beta": 103.08}, "sites": [["C", "8f", 0.0724, 0.0117, 0.0016], ["C", "8f", 0.1104, 0.1224, 0.0865], ["C", "8f", 0.125, 0.3732, 0.2317], ["C", "8f", 0.164, 0.0921, 0.1115], ["C", "8f", 0.2014, 0.0493, 0.558], ["H", "8f", 0.0231, 0.231, 0.1728], ["H", "8f", 0.0269, 0.165, 0.7692], ["H", "8f", 0.0476, 0.1406, 0.5172], ["H", "8f", 0.0529, 0.1938, 0.9711], ["H", "8f", 0.0921, 0.0894, 0.4618], ["H", "8f", 0.1811, 0.1253, 0.5], ["H", "8f", 0.2208, 0.2263, 0.5915], ["H", "8f", 0.2263, 0.1131, 0.0482], ["O", "4e", 0, 0.9535, 0.25], ["O", "8f", 0.0362, 0.3586, 0.1383], ["N", "8f", 0.09, 0.2788, 0.1546], ["S", "8f", 0.1119, 0.4344, 0.8223], ["S", "8f", 0.1881, 0.254, 0.221]]}}, "values": {"formation_energy_eV_per_atom": -0.176, "energy_above_hull_meV_per_atom": 243, "cohesive_energy_eV_per_atom": 4.32, "band_gap_eV": 3.06, "gap_is_direct": true, "least_direct_gap_eV": 3.06, "density_g_per_cm3": 1.6, "volume_Å3_per_atom": 10.1, "magnetic_order": "none", "covalent_groups_of_non_metals_per_formula_unit": {"C5H7NOS2": 2, "H2O": 1}, "dimensions_of_bonding": 0, "is_polar": false, "nearest_neighbours_Å": {"H–O": 0.99, "C–H": 1.09, "C–N": 1.35, "C–C": 1.36, "C–S": 1.67}, "neighbours": {"C1 and C5": "3 H at 1.09 Å and 1 C at 1.48 to 1.49 Å", "C2": "2 C at 1.36 and 1.48 Å and 1 N at 1.39 Å", "C3": "1 N at 1.35 Å and 2 S at 1.67 and 1.73 Å", "C4": "2 C at 1.36 and 1.49 Å (129° apart) and 1 S at 1.74 Å", "H1": "1 O at 1.01 Å, facing 1 O at 1.60 Å (O–H···O 173°)", "H2": "1 O at 0.99 Å, facing 1 S at 2.17 Å (O–H···S 170°)", "H3, H4, H5, H6, H7 and H8": "1 C at 1.09 Å", "O1": "2 H at 0.99 Å (107° apart)", "O2": "1 H at 1.01 Å and 1 N at 1.37 Å", "N": "2 C at 1.35 and 1.39 Å and 1 O at 1.37 Å", "S1": "1 C at 1.67 Å", "S2": "2 C at 1.73 and 1.74 Å (94° apart)"}, "lowest_mixture_of_other_formulas": [{"formula": "(NH4)2S5", "space_group": "P2_1/c", "share_of_atoms": 0.321, "formation_energy_eV_per_atom": -0.3, "structure_is_from": "the Materials Project"}, {"formula": "C", "share_of_atoms": 0.271}, {"formula": "H2O", "space_group": "R-3", "share_of_atoms": 0.257, "formation_energy_eV_per_atom": -1.067, "structure_is_from": "the Materials Project"}, {"formula": "(NH4)2S", "space_group": "Fm-3m", "share_of_atoms": 0.079, "formation_energy_eV_per_atom": -0.377, "structure_is_from": "OQMD"}, {"formula": "CH4", "space_group": "I-43m", "share_of_atoms": 0.071, "formation_energy_eV_per_atom": -0.258, "structure_is_from": "the Materials Project"}], "energy_above_that_mixture_meV_per_atom": 243}, "measured": ["Measured at 300 K: a = 25.564 Å, b = 4.141 Å, c = 15.000 Å and β = 103.08° (Hartung et al., Acta Crystallographica E, 2005; COD 2205905). The relaxed volume is 8.6% smaller. In the measured cell, the relaxed fractional coordinates put every atom but H within 0.12 Å of its measured place, and every H within 0.48 Å. A measured place of H is often rough, above all where it was found with X-rays, which hardly see H and put it too near the atom that it is bonded to.", "Measured: volume 11.05 Å³/atom (300 K, diffraction)."], "notes_on_the_results": {"notes": ["DFT reaches this structure both by itself and after a learned potential has taken the relaxation's first steps. No distortion of lower symmetry was looked for, except any that an order of spins or orbitals brings, so the crystal may be unstable against one.", "Its volume ends 9% smaller than in the measured structure from which it began. The calculation leaves out thermal and zero-point expansion.", "The strongest bonds, judged by their lengths, form separate C₅H₇ONS₂ and H₂O groups, and the shortest contact between those is H–O at 1.60 Å. Between atoms other than H it is O–O at 2.61 Å.", "No moments survive from a start with parallel spins.", "The band gap is direct, at a point near k = (1, 0.42, 0). Here k is in the reciprocal axes of the conventional cell."]}, "run_times": {"relaxation_and_ground_state": ["The learned potential PET-MAD, first guess at the structure, which DFT may not use (70 atoms): 52 s on 4 vCPUs (AMD EPYC).", "r²SCAN+rVV10 single point, 2 runs (70 atoms, 20 k-points, spin-polarised): 20 s each on 16 vCPUs (Intel Xeon).", "r²SCAN+rVV10 relaxation, 4 runs (70 atoms): from 28 s (10 k-points, 6 steps) to 81 s (20 k-points, 13 steps) on 16 vCPUs (Intel Xeon), summing to 3.1 min.", "r²SCAN+rVV10 single point with band energies, 3 runs (70 atoms, 20 k-points): from 18 s (bands at 11 k-points) to 35 s (bands at 15 k-points) on 16 vCPUs (Intel Xeon), summing to 79 s.", "Together these used 84 vCPU-minutes."]}}